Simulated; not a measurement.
{"formula": "Mo2Cr3B4", "space_group": "P2_1/c", "property": "magnetic moments under pressure", "method": {"name": "r²SCAN, from cells of slightly less and more volume with the shape and atoms relaxed, at 0 K", "program": "dft", "known_error": "In our tests of r²SCAN on three strongly magnetic metals, the net moment's fall with pressure was within 12% of the measured one in two of them, but three times too small in YFe₂, and in 29 crystals whose d ln m/d ln V was 1 or more, another meta-GGA found no magnetic order in half, and typically differed by a factor of two in the rest."}, "notes": ["The remaining notes are on the crystal's structure and ground state.", "r²SCAN puts the magnetic metals Cr, Fe and Co too low in energy beside many of their compounds, so one that has been made can seem unstable, most of all where that element is among its competing phases."], "caution": "Some of these results are doubtful; see the notes after them.", "structure": {"cell": {"a": 5.646, "b": 5.679, "c": 5.584, "beta": 106.9}, "sites": [["Mo", "4e", 0.3036, 0.1715, 0.4148], ["Cr", "2a", 0, 0, 0], ["Cr", "4e", 0.2522, 0.6793, 0.2487], ["B", "4e", 0.0023, 0.1151, 0.616], ["B", "4e", 0.4244, 0.5342, 0.6184]], "relaxed_in": "r²SCAN", "starting_structure": "a guess, made by putting other elements into another crystal's structure, and relaxing or resizing it with learned potentials"}, "values": {"log_moment_slope_with_log_volume": null, "hydrostatic_bulk_modulus_GPa": 288}, "ground_state": {"method": "r²SCAN", "program": "dft", "energy_above_hull_meV_per_atom": 11, "magnetic_order": "antiferromagnetic", "kind_of_order_is_decided_in_this_method": false}, "notes_on_the_results": {"notes": ["With 2% less and more volume (steps of 0.02 in ln V), and the shape and atoms relaxed, in the same magnetic order, the pressure changes by +5.95 and −5.58 GPa, which is a bulk modulus of 288 GPa. Each 1% of volume changes a by 0.29%, b by 0.31% and c by 0.36%, and the angles too.", "The integral of the spin density's size, which is 0.19 μB per atom, changes by −42.05% when squeezed and by +24.94% when stretched. Those make no single slope, as where the spin state changes. The squeezed side alone gives a d ln m/d ln V of 21.03 and the stretched side 12.47, and neither counts as a result.", "The remaining notes are on the crystal's structure and ground state.", "The magnetic order is undecided, since the lowest states are too close to rank with confidence. DFT often gives a metal weak moments that the real one lacks, so this one's may not be real."]}, "run_times": {"this_property": ["r²SCAN relaxation in a fixed cell, 11 runs (36 atoms, 270 k-points, spin-polarised): from 2.0 min to 6.8 min (both of those: 4 steps) on 16 vCPUs, summing to 52 min."]}}